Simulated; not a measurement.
{"formula": "ThNF", "space_group": "R-3m", "property": "point defect", "of": {"defect": "interstitial N"}, "method": {"name": "HSE06 supercell at one k-point, with the atoms held where r²SCAN left them after a search in PBEsol, and corrected for its size", "program": "VASP 6.6.1, with our DFT code for the band gap and the permittivities, and pydefect 0.10.1 for the correction"}, "notes": ["Charges from +1 to −3 were calculated, in a supercell of 66 atoms whose images lie 10.6 Å apart. There, at one mean-value k-point, away from Γ, VASP relaxed 24 defect structures with PBEsol, and then, with r²SCAN, the best at each charge that the defect held. A relaxation stops, often at its first step in the second functional, once it is predicted to gain under 4 meV more in the first or 8 meV in the second, and that gain is counted. One that runs out of steps may have up to 50 meV left. The size correction (after Kumagai and Oba) uses a static permittivity of 16 to 20 by axis.", "Each charge's spin was chosen at a k-point that splits degenerate levels, and in PBEsol unless another came close there, so a higher one may be the true one. Only its likeliest places were calculated, so a lower one may have been missed. Only the nearest neighbours are listed, so longer bonds may be left out.", "The remaining notes are on the crystal's structure and ground state.", "The gap in r²SCAN is typically 20 to 30% too narrow, by our tests."], "caution": "Some of these results are doubtful; see the notes after them.", "values": {"host_band_gap_eV": 3.29, "stable_charges": [1, 0, -1, -3], "transition_levels": [{"charges": "+1/0", "above_valence_band_eV": 0.9, "below_conduction_band_eV": 2.38}, {"charges": "0/-1", "above_valence_band_eV": 1.04, "below_conduction_band_eV": 2.25}, {"charges": "-1/-3", "above_valence_band_eV": 2.34, "below_conduction_band_eV": 0.94}]}, "structure": {"cell": {"a": 4.008, "c": 20.323}, "sites": [["Th", "6c", 0, 0, 0.2387], ["N", "6c", 0, 0, 0.1223], ["F", "6c", 0, 0, 0.3681]], "relaxed_in": "r²SCAN", "starting_structure": "a calculated one from the Materials Project"}, "ground_state": {"method": "r²SCAN", "program": "our DFT code", "energy_above_hull_meV_per_atom": 0, "magnetic_order": "none"}, "notes_on_the_results": {"notes": ["VASP then ran HSE06 on six of the defect's structures and on the perfect cell, with the atoms held. Those are the states that were stable in r²SCAN or might become so, and the hybrid hasn't tested any other charge. The valence-band top is the perfect cell's highest level, moved by r²SCAN's step from its k-point to the true top, and the gap of 3.3 eV is HSE06's by our DFT code. These values leave out spin–orbit coupling, which narrows the ground state's gap by 0.02 eV.", "As the Fermi level rises through the gap, the defect's charge goes from +1 to 0, then −1, then −3. (+1/0) lies 0.90 eV above the valence-band top and 2.38 eV below the conduction-band bottom. (0/−1) lies 1.04 eV above the valence-band top and 2.25 eV below the conduction-band bottom. (−1/−3) lies 2.34 eV above the valence-band top and 0.94 eV below the conduction-band bottom. It takes more than one electron at once (negative U), and there the charge −2 lies 0.75 eV higher.", "Counting from the valence-band top, the study from r²SCAN's energies, in the same gap, has (+1/0) at 0.92 eV; (0/−1) at 1.01 eV; (−1/−3) at 2.27 eV.", "At a charge of −3, it has 6 Th at 2.58 Å, 6 N at 2.67 Å and 2 F at 2.81 Å. At a charge of −1, it has 1 N at 1.42 Å. At a charge of 0, with one unpaired electron and 72% of the atoms' spin on two N, it has 1 N at 1.34 Å. At a charge of +1, with two unpaired electrons and 73% of the atoms' spin on two N, it has 1 N at 1.27 Å.", "Much of the conduction-band bottom lies on Th, whose 5f levels r²SCAN misplaces, so the defect's levels are less sure than usual.", "In r²SCAN another spin lay about as low at a charge of +1. The hybrid wasn't run with that spin, so such a charge may be more stable than it seems here.", "The charge 0 is stable by only 0.07 eV, which is within this method's error, so it may not be stable at all. HSE06 often makes so wide a gap too narrow, by a few tenths of an eV or, in the widest, by over 2 eV, so levels may lie further from one edge or both than is given, and one just inside the true gap may be missed."], "on_the_method": {"known_error": "This sort of defect wasn't checked systematically, but donors' levels deeper than 0.1 eV were 0.3 eV from measured ones on average, and anion vacancies' 0.5 eV."}}, "run_times": {"this_property": ["Our DFT code, r²SCAN single point (6 atoms, 108 k-points): 3 s on 4 vCPUs (AMD EPYC).", "Our DFT code, HSE06 single point with band energies (6 atoms, 108 k-points, bands at 1 k-point): 15 s on 16 vCPUs (Intel Xeon).", "Our DFT code, r²SCAN single point with band energies (6 atoms, 196 k-points, bands at 4 k-points): 8 s on 4 vCPUs (Intel Xeon).", "Our DFT code, r²SCAN DFPT Γ-point phonons, permittivity and Born charges with their ground state (6 atoms, 196 k-points, further k-points of its own for the field's response): 20 s on 16 vCPUs (Intel Xeon).", "pydefect, finite-size charge corrections, 40 runs: 2 to 4 s each on 4 vCPUs, summing to 96 s.", "Its runs, timed or not, include those on the perfect crystal, and the semilocal search for the defect's structures."]}}